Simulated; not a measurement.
{"formula": "Sr2CaZn3", "space_group": "P4/mmm", "property": "optical response and colour of a metal", "method": {"name": "r²SCAN", "program": "dft", "known_error": "In our tests on 21 metals, its reflectance near 633 nm missed the measured one by 4 percentage points in the median, but by 19 to 28 in copper, TiN and AuAl₂, and in an earlier test by 38 in VN."}, "notes": ["The spectrum is that of independent particles, without local fields or spin–orbit coupling. The free electrons' damping isn't calculated, but taken as 0.1 eV. The transitions between bands are smeared by 0.1 eV, and their lifetimes, which would smooth peaks and dips, are left out.", "A reflectance is a flat surface's at normal incidence, and the colour is that of its mirror reflection in daylight. They and ε are means over polarisations. The film is free-standing and has that mean ε, and the sunlight is AM1.5G. The sphere is far smaller than the wavelength, and a value for a range is a mean over photon energy.", "The lowest plasmon is taken as the first energy at which ε₁ rises through zero with an ε₂ under 2, or under 5 if that zero is sharp. The strongest peak of energy loss can lie far higher. Over 8 eV ε₁ often grazes zero, so the plasmon can be many eV wide, and another zero could have counted. Its energy hasn't been tested against measurement."], "values": {"unscreened_plasma_energy_of_free_electrons_eV": 5.02, "least_unscreened_plasma_energy_over_polarisations_eV": 4.56, "polarisation_of_plasmon_and_onset": "across c", "lowest_plasmon_eV": 9.49, "interband_onset_eV": null, "reflectance_percent": {"450 nm": 61, "550 nm": 60, "633 nm": 59, "650 nm": 59}, "permittivity_at_633_nm": {"ε1": -6.5, "ε2": 11}, "interband_ε2": {"0.5 eV": 72, "0.75 eV": 35, "1 eV": 15, "1.25 eV": 8.7, "1.5 eV": 7.1, "2 eV": 11, "3 eV": 4.2, "5 eV": 4.2}, "plasmonic_quality_−ε1/ε2_at_633_nm": 0.58, "colour_CIELAB": {"L*": 82, "a*": 0, "b*": 0, "C*": 0}, "sunlight_absorbed_by_an_opaque_piece_percent": 31, "daylight_through_a_10_nm_film_percent": 40, "width_of_hyperbolic_range_eV": 0.0, "absorption_of_a_small_sphere_in_water_um2_per_um3": {"400 to 700 nm": 37, "700 to 1350 nm": 7.4}, "mean_interband_ε2_from_800_to_2500_nm": 23}, "structure": {"cell": {"a": 3.817, "c": 11.385}, "sites": [["Sr", "2g", 0, 0, 0.3266], ["Ca", "1a", 0, 0, 0], ["Zn", "1d", 0.5, 0.5, 0.5], ["Zn", "2h", 0.5, 0.5, 0.1453]], "relaxed_in": "r²SCAN", "starting_structure": "a calculated one from the Alexandria database"}, "ground_state": {"method": "r²SCAN", "program": "dft", "energy_above_hull_meV_per_atom": 47, "magnetic_order": "none"}, "notes_on_the_results": {"notes": ["The free electrons' plasma energy is 5.02 eV (5.2 across c and 4.6 along c). The plasmon is given for light polarised across c, where the crystal conducts best. With the transitions between bands, the lowest plasmon lies at 9.49 eV, where that polarisation's ε₁ rises through zero and ε₂, with the free electrons' part, is 0.55. By axis, the lowest plasmons are: none under 8 eV across c and 7.01 eV along c.", "Up to 8 eV, the mean ε₂ of the transitions between bands has local peaks of 11 at 1.9 eV, 4.7 at 4.4 eV and 2.1 at 7.3 eV. For light polarised across c, the ε₂ of the transitions between bands is already over 1 at 0.3 eV, the lowest energy that is looked at, so no onset is given. A clear window, in which it stays under 1 just above the plasmon, is looked for only where the plasmon lies under 5 eV.", "At 633 nm, depending on the polarisation, it reflects 59% across c and 61% along c, a contrast of 2 points.", "Between 0.5 and 5 eV, a small sphere of it in water absorbs with its most prominent peak at 3.16 eV, where its cross-section for each volume is 87 μm² per μm³ and ε is −2.7 + 3.6i for the polarisation that absorbs most. By 5 eV that cross-section has risen further, to 114. The sphere's plasmon needs ε₁ near −3.5 and a small ε₂.", "From 7.01 eV to 7.23 eV, ε₁ is negative for one polarisation and positive for another. But to count as hyperbolic it has to be larger in size than ε₂ in both, and no such range is 0.05 eV wide. Within that stretch it comes nearest at 7.12 eV, where ε is −0.29 + 1.9i across c and 0.13 + 1.7i along c."]}, "run_times": {"this_property": ["r²SCAN single point with independent-particle optics (6 atoms, 384 k-points, 192-point k-mesh for the optics, 98 bands, k·p interpolation between the k-points): 54 s on 4 vCPUs (AMD EPYC)."]}}